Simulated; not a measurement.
{"formula": "Hf2ON2", "space_group": "P2_1/m", "property": "elastic stiffness", "method": {"name": "r²SCAN, from the stresses under strains of about 1% with the atoms relaxed, at 0 K", "program": "dft", "known_error": "In our tests of r²SCAN on semiconductors and insulators without moments, the bulk modulus was typically 6% from the measured one (167 crystals), and the shear modulus 4%, mostly too high (57)."}, "notes": ["The constants are the independent ones, in Voigt's notation, with x along a and y in the plane of a and b.", "The first three moduli are a polycrystal's, as Hill's means of Reuss's and Voigt's bounds, and they give the sound speeds and the Debye temperature. The hydrostatic bulk modulus is a single crystal's, in the limit of zero pressure. The minimum conductivity is Cahill's estimate of what vibrations alone would carry in the same solid fully disordered, at high temperature, and isn't the crystal's.", "An elastically stable crystal can still have unstable vibrations.", "The values leave out spin–orbit coupling.", "The remaining notes are on the crystal's structure and ground state.", "The gap in r²SCAN is typically 20 to 30% too narrow, by our tests."], "values": {"bulk_modulus_GPa": 183, "shear_modulus_GPa": 94.7, "young_modulus_GPa": 242, "poisson_ratio": 0.28, "elastically_stable": true, "elastic_constants_GPa": {"C11": 461, "C12": 147, "C13": 137, "C22": 325, "C23": 64.1, "C33": 259, "C44": 49.5, "C55": 85.6, "C66": 152, "C15": 17.4, "C25": 29.6, "C35": -11.3, "C46": 14.3}, "density_g_per_cm3": 10.7, "hydrostatic_bulk_modulus_GPa": 172, "bulk_modulus_bounds_GPa": [172, 194], "shear_modulus_bounds_GPa": [85.4, 104], "universal_anisotropy_index": 1.2, "bulk_over_shear_modulus": 1.93, "young_moduli_along_x_y_z_GPa": [345, 269, 212], "linear_compressibilities_along_x_y_z_per_TPa": [0.58, 2.27, 2.97], "longitudinal_sound_speed_km_per_s": 5.37, "transverse_sound_speed_km_per_s": 2.97, "mean_sound_speed_km_per_s": 3.31, "debye_temperature_K": 426, "minimum_lattice_thermal_conductivity_W_per_m_K": 1.2}, "structure": {"cell": {"a": 4.255, "b": 3.427, "c": 8.664, "beta": 100.37}, "sites": [["Hf", "2e", 0.122, 0.25, 0.1706], ["Hf", "2e", 0.2896, 0.25, 0.6067], ["O", "2e", 0.8151, 0.25, 0.9378], ["N", "2e", 0.6679, 0.25, 0.2508], ["N", "2e", 0.7846, 0.25, 0.5963]], "relaxed_in": "r²SCAN", "starting_structure": "a calculated one from the Materials Project"}, "ground_state": {"method": "r²SCAN", "program": "dft", "energy_above_hull_meV_per_atom": 105, "magnetic_order": "none"}, "notes_on_the_results": {"notes": ["The remaining notes are on the crystal's structure and ground state.", "The crystal lies 105 meV per atom above another structure of this formula, one from the Materials Project in space group P1."]}, "run_times": {"this_property": ["r²SCAN relaxation in a fixed cell for the elastic constants, 9 runs (10 atoms, 168 k-points): from 11 s (3 steps) to 23 s (6 steps) on 16 vCPUs (Intel Xeon), summing to 2.8 min."]}}